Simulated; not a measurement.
{"formula": "RbYS2", "space_group": "R-3m", "property": "point defect", "of": {"defect": "Rb on Y's site"}, "method": {"name": "HSE06 supercell at one k-point, with the atoms held where r²SCAN+rVV10 left them after a search in PBEsol, and corrected for its size", "program": "VASP 6.6.1, with our DFT code for the band gap and the permittivities, and pydefect 0.10.1 for the correction", "known_error": "This sort of defect wasn't checked systematically, but donors' levels deeper than 0.1 eV were 0.3 eV from measured ones on average, and anion vacancies' 0.5 eV; it binds localised holes less deeply than our study in r²SCAN, by up to 2 eV in the widest gaps."}, "notes": ["Charges from +2 to −2 were calculated, in a supercell of 48 atoms whose images lie 11.4 Å apart. There, at one mean-value k-point, away from Γ, VASP relaxed 14 defect structures with PBEsol, and then, with r²SCAN+rVV10, the best at each charge that the defect held. A relaxation stops, often at its first step in the second functional, once it is predicted to gain under 4 meV more in the first or 8 meV in the second, and that gain is counted. One that runs out of steps may have up to 50 meV left. The size correction (after Kumagai and Oba) uses a static permittivity of 7.2 to 12.4 by axis.", "Only the nearest neighbours are listed, so longer bonds may be left out.", "The remaining notes are on the crystal's structure and ground state.", "The gap in r²SCAN+rVV10 is typically 20 to 30% too narrow, by our tests."], "caution": "Some of these results are doubtful; see the notes after them.", "values": {"host_band_gap_eV": 3.27, "stable_charges": [0, -1, -2], "further_charges_may_be_stable": true, "transition_levels": [{"charges": "0/-1", "above_valence_band_eV": null, "below_conduction_band_eV": null}, {"charges": "-1/-2", "above_valence_band_eV": 0.64, "below_conduction_band_eV": 2.63}]}, "structure": {"cell": {"a": 4.046, "c": 22.828}, "sites": [["Rb", "3a", 0, 0, 0], ["Y", "3b", 0, 0, 0.5], ["S", "6c", 0, 0, 0.2313]], "relaxed_in": "r²SCAN+rVV10", "starting_structure": "a measured one from the Crystallography Open Database"}, "ground_state": {"method": "r²SCAN+rVV10", "program": "our DFT code", "energy_above_hull_meV_per_atom": 0, "magnetic_order": "none"}, "notes_on_the_results": {"notes": ["VASP then ran HSE06 on three of the defect's structures and on the perfect cell, with the atoms held. Those are the states that were stable in r²SCAN or might become so, and the hybrid hasn't tested any other charge. The valence-band top is the perfect cell's highest level, moved by r²SCAN's step from its k-point to the true top, and the gap of 3.3 eV is HSE06's by our DFT code.", "As the Fermi level rises through the gap, the defect's charge goes from 0 to −1, then −2. (0/−1) isn't settled: at a charge of 0, a further hole may well be held like the one before it, but this method can't show by how much. (−1/−2) lies 0.64 eV above the valence-band top and 2.63 eV below the conduction-band bottom. It isn't known whether the defect can turn positive.", "Counting from the valence-band top, the study from r²SCAN+rVV10's energies, in the same gap, has (0/−1) not settled; (−1/−2) at 1.07 eV. That study's energy at a charge of −1 isn't plain r²SCAN's, whose self-interaction tends to spread a carrier. The trapped hole's energy is taken from its orbital, as calculated in the same structure without that carrier.", "At a charge of −2, it has 6 S at 3.09 Å, where Y had 6 S at 2.76 Å. At a charge of −1, with one unpaired electron and 74% of the atoms' spin on six S, it has 6 S at 3.07 Å, where Y had 6 S at 2.76 Å.", "With self-interaction taken out, the study in r²SCAN traps a hole 1.07 eV from the valence-band top, at a charge of −1. Methods can differ by half an eV or more on such a carrier, even on one structure.", "These further numbers aren't settled. Another state at a charge of −1 isn't counted, since a carrier has a wide orbital, which in so small a cell gains too much by exchange with itself. If it is counted, then by HSE06's own states, at −1 and −2, (−1/−2) lies 0.64 eV above the valence-band top. The energy of so spread a hole depends on the cell. At its one k-point, the perfect crystal's highest filled level lies 0.18 eV below the valence-band top, and the hole gains up to 0.10 eV by exchange with itself.", "HSE06 often makes so wide a gap too narrow, by a few tenths of an eV or, in the widest, by over 2 eV, so levels may lie further from one edge or both than is given, and one just inside the true gap may be missed."]}, "run_times": {"this_property": ["Our DFT code, r²SCAN single point, 2 runs (4 atoms): 4 s (100 k-points) and 6 s (392 k-points) on 4 vCPUs (AMD EPYC).", "Our DFT code, r²SCAN single point with band energies, 2 runs (4 atoms, 100 k-points): 4 s (bands at 8 k-points) and 6 s (bands at 68 k-points) on 4 vCPUs (AMD EPYC).", "Our DFT code, HSE06 single point (4 atoms, 100 k-points): 10 s on 16 vCPUs (AMD EPYC).", "Our DFT code, r²SCAN single point with band energies (4 atoms, 196 k-points, bands at 4 k-points): 5 s on 4 vCPUs (AMD EPYC).", "Our DFT code, r²SCAN DFPT Γ-point phonons, permittivity and Born charges with their ground state (4 atoms, 100 k-points, further k-points of its own for the field's response): 23 s on 4 vCPUs (AMD EPYC).", "pydefect, finite-size charge corrections, 20 runs: 2 to 3 s each on 4 vCPUs (AMD EPYC), summing to 44 s.", "Its runs, timed or not, include those on the perfect crystal, and the semilocal search for the defect's structures."]}}